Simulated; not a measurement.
{"formula": "Cs4GeO4", "space_group": "P-1", "property": "electric field gradients and quadrupole couplings", "method": {"name": "r²SCAN", "program": "dft", "known_error": "In our tests on 74 crystals, 83 quadrupole couplings of various elements lay typically 10% from the measured ones, and within 25% four times in five, though small ones can be far off."}, "notes": ["The gradients are for atoms at rest. Vzz is the tensor's principal value of largest size. A coupling is the size of eQVzz/h, for the isotope's tabulated quadrupole moment Q (Stone, IAEA, INDC(NDS)-0833, 2021). A site's number counts its element's sites in the structure's order.", "The remaining notes are on the crystal's structure and ground state.", "The gap in r²SCAN is typically 20 to 30% too narrow, by our tests."], "caution": "Some of these results are doubtful; see the notes after them.", "structure": {"cell": {"a": 7.012, "b": 6.992, "c": 10.274, "alpha": 77.85, "beta": 74.27, "gamma": 68.23}, "sites": [["Cs", "2i", 0.131, 0.1952, 0.3641], ["Cs", "2i", 0.1147, 0.8048, 0.1397], ["Cs", "2i", 0.3122, 0.298, -0.0135], ["Cs", "2i", 0.3952, 0.2937, 0.6023], ["Ge", "2i", 0.3284, 0.7815, 0.758], ["O", "2i", 0.1051, 0.7189, 0.8618], ["O", "2i", 0.2571, 0.9146, 0.6008], ["O", "2i", 0.3747, 0.9577, 0.8387], ["O", "2i", 0.4454, 0.4439, 0.2667]], "relaxed_in": "r²SCAN", "starting_structure": "a guess, made by putting other elements into another crystal's structure, and relaxing or resizing it with learned potentials"}, "values": {"sites": {"Cs1": {"Vzz_1e21_V_per_m2": 22.6, "asymmetry": 0.41, "isotope": "133Cs", "quadrupole_coupling_size_MHz": 1.87, "highest_NQR_line_MHz": 0.394}, "Cs2": {"Vzz_1e21_V_per_m2": 14.0, "asymmetry": 0.83, "isotope": "133Cs", "quadrupole_coupling_size_MHz": 1.16, "highest_NQR_line_MHz": 0.231}, "Cs3": {"Vzz_1e21_V_per_m2": -8.63, "asymmetry": 0.57, "isotope": "133Cs", "quadrupole_coupling_size_MHz": 0.716, "highest_NQR_line_MHz": 0.148}, "Cs4": {"Vzz_1e21_V_per_m2": 16.5, "asymmetry": 0.24, "isotope": "133Cs", "quadrupole_coupling_size_MHz": 1.37, "highest_NQR_line_MHz": 0.292}, "Ge": {"Vzz_1e21_V_per_m2": -1.43, "asymmetry": 0.35, "isotope": "73Ge", "quadrupole_coupling_size_MHz": 6.79, "highest_NQR_line_MHz": 1.12}, "O1": {"Vzz_1e21_V_per_m2": 7.99, "asymmetry": 0.17, "Vzz_axis": "towards a neighbouring Ge", "isotope": "17O", "quadrupole_coupling_size_MHz": 4.95, "highest_NQR_line_MHz": 1.48}, "O2": {"Vzz_1e21_V_per_m2": 7.66, "asymmetry": 0.2, "Vzz_axis": "towards a neighbouring Ge", "isotope": "17O", "quadrupole_coupling_size_MHz": 4.74, "highest_NQR_line_MHz": 1.41}, "O3": {"Vzz_1e21_V_per_m2": 7.77, "asymmetry": 0.23, "Vzz_axis": "towards a neighbouring Ge", "isotope": "17O", "quadrupole_coupling_size_MHz": 4.81, "highest_NQR_line_MHz": 1.43}, "O4": {"Vzz_1e21_V_per_m2": 8.67, "asymmetry": 0.12, "Vzz_axis": "towards a neighbouring Ge", "isotope": "17O", "quadrupole_coupling_size_MHz": 5.37, "highest_NQR_line_MHz": 1.61}}}, "ground_state": {"method": "r²SCAN", "program": "dft", "energy_above_hull_meV_per_atom": 0, "magnetic_order": "none"}, "notes_on_the_results": {"notes": ["By Löwdin's projections, O1's p orbital along the axis of Vzz holds 1.53 electrons, and the two across it 1.73 each on average; O3's p orbital along the axis of Vzz holds 1.53 electrons, and the two across it 1.73 each on average; O4's p orbital along the axis of Vzz holds 1.53 electrons, and the two across it 1.74 each on average. These counts move charge from anions to cations, so they compare only between sites with like neighbours, and to about 0.03 electron. In our tests such counts followed large changes of a gradient, but not always those of about 10%.", "Where the asymmetry is near 1, Vzz's sign and axis say little.", "The remaining notes are on the crystal's structure and ground state.", "The crystal's relaxation moved far from the starting structure."]}, "run_times": {"this_property": ["r²SCAN single point with electric field gradients (18 atoms, 108 k-points): 18 s on 16 vCPUs (Intel Xeon).", "r²SCAN single point (18 atoms, 108 k-points): 32 s on 16 vCPUs (Intel Xeon).", "Together these used 13 vCPU-minutes."]}}